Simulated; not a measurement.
{"formula": "Y3CoPt", "space_group": "P2_1/c", "property": "Bader charges", "method": {"name": "r²SCAN, with Bader's analysis of the density", "program": "our DFT code", "known_error": "In our tests on over 100 crystals, our DFT code's and VASP's mean charges of an element differed by 0.01 e in the median, and by about 0.3 e at most, in perchlorates, where our DFT code's match a calculation with all the electrons."}, "notes": ["Sites are numbered by element in the order of the structure's list, and are given only where an element's atoms differ by 0.05 e or more.", "A Bader charge is not an oxidation state: in a salt it's usually smaller, and in an alloy it also counts how the atoms share the space.", "Our own script averages the atoms' charges, and gives any maximum of the density on a bond between two like atoms of a non-metal or metalloid to those atoms.", "The values leave out spin–orbit coupling.", "The remaining notes are on the crystal's structure and ground state.", "r²SCAN puts the magnetic metals Cr, Fe and Co too low in energy beside many of their compounds, so one that has been made can seem unstable, most of all where that element is among its competing phases.", "r²SCAN can give a metal moments that are too large, or that the real one lacks, and can choose the wrong order."], "caution": "Some of these results are doubtful; see the notes after them.", "structure": {"cell": {"a": 7.333, "b": 6.777, "c": 10.892, "beta": 120.11}, "sites": [["Y", "4e", 0.1006, 0.1907, 0.2307], ["Y", "4e", 0.3031, 0.5082, 0.0646], ["Y", "4e", 0.3397, 0.5026, 0.5622], ["Co", "4e", 0.0164, 0.7028, 0.5654], ["Pt", "4e", 0.3166, 0.7218, 0.8197]], "relaxed_in": "r²SCAN", "starting_structure": "a calculated one from the Alexandria database"}, "values": {"mean_charges_e": null}, "ground_state": {"method": "r²SCAN", "program": "our DFT code", "energy_above_hull_meV_per_atom": 116, "magnetic_order": "antiferromagnetic"}, "notes_on_the_results": {"notes": ["A run for this analysis departs from the ground state's: a moment differs by 1.10 μB. So one of the two isn't converged, or they are in different states. For that reason its figures, which follow, don't count as the crystal's values.", "Bader charges, in e, as each element's mean: Y +1.42, Co −1.64 and Pt −2.63.", "Where an element's atoms differ, their charges by site are: Y1 +1.46, Y2 +1.47 and Y3 +1.33.", "The atoms' regions have mean volumes, in Å³, of: Y 18.3, Co 24.3 and Pt 38.0."]}, "run_times": {"this_property": ["Our DFT code, r²SCAN single point with Bader charges, 2 runs (40 atoms, 100 k-points, spin-polarised): 7.7 to 15 min each on 16 vCPUs (Intel Xeon)."]}}